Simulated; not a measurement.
{"formula": "CaVO3", "space_group": "P-1", "property": "phonon spectrum", "method": {"name": "harmonic phonons by finite displacements in r²SCAN+U", "program": "Our DFT code for the forces and phonopy 4.13 for the interpolation, with our own scripts for the force constants and sums", "known_error": "In our tests of r²SCAN, 11 of 136 crystals with a measured structure had an imaginary mode, and in 7 crystals whose lowest mode was at 20i to 73i cm⁻¹, VASP's lay within 9 cm⁻¹ of it."}, "notes": ["The force constants are from frozen waves at 8 distinct wavevectors, on a superlattice that is at least 10 Å across.", "The zone's boundary is listed only where a wave doubles the cell.", "The dispersion's lines are in the reciprocal axes of the conventional cell, and run from Γ up to the wave that doubles the primitive cell. A point with * is interpolated, which is least sure for the lowest branches, and can make a real mode imaginary. Without the LO–TO splitting, its longitudinal modes may be too low at ζ = 0, and any interpolated point is less sure.", "A negative frequency is an imaginary one.", "Wavevectors q are in the reciprocal axes of the conventional cell.", "The remaining notes are on the crystal's structure and ground state.", "r²SCAN+U can choose the wrong magnetic order, or give one to a crystal that really has none.", "A U can give moments to a compound with one d electron that really has none, as it does the metal SrVO₃, and VO₂, whose ions really pair."], "caution": "Some of these results are doubtful; see the notes after them.", "values": {"has_imaginary_modes": true, "most_imaginary_frequency_cm-1": -75, "most_imaginary_at": "q = (1/2, 1/2, 1/2)", "highest_frequency_cm-1": 795, "optical_frequencies_at_gamma_cm-1": [62, 116, 145, 182, 187, 207, 209, 221, 233, 247, 277, 294, 302, 310, 364, 383, 418, 428, 434, 445, 473, 542, 552, 560, 569, 582, 774], "frequencies_at_zone_boundary_cm-1": {"q = (1/2, 1/2, 1/2)": [-75, 100, 133, 156, 162, 176, 180, 185, 200, 226, 258, 281, 293, 303, 317, 320, 344, 356, 366, 381, 461, 469, 472, 485, 527, 562, 564, 579, 706, 737], "q = (0, 1/2, 1/2)": [83, 106, 132, 151, 161, 165, 193, 207, 219, 241, 259, 268, 300, 309, 331, 335, 341, 350, 378, 401, 416, 431, 486, 488, 549, 553, 564, 575, 741, 744], "q = (0, 1/2, 0)": [86, 118, 133, 148, 156, 167, 183, 190, 223, 229, 266, 267, 285, 301, 326, 335, 353, 356, 376, 400, 420, 429, 494, 498, 534, 555, 567, 570, 743, 745], "q = (1/2, 0, 1/2)": [93, 121, 141, 145, 159, 163, 176, 195, 218, 236, 252, 261, 281, 299, 336, 340, 350, 356, 358, 372, 411, 421, 500, 507, 542, 557, 571, 574, 752, 755], "q = (1/2, 1/2, 0)": [95, 110, 126, 149, 150, 164, 178, 184, 188, 246, 267, 278, 299, 302, 309, 325, 340, 347, 366, 380, 452, 464, 477, 486, 530, 557, 570, 582, 712, 730], "q = (1/2, 0, 0)": [100, 104, 131, 153, 159, 168, 218, 223, 243, 248, 274, 284, 285, 291, 324, 331, 352, 353, 388, 396, 401, 411, 476, 478, 554, 558, 567, 578, 746, 748], "q = (0, 0, 1/2)": [116, 123, 136, 152, 156, 161, 178, 194, 196, 215, 239, 248, 271, 285, 292, 307, 326, 344, 352, 363, 455, 483, 489, 499, 540, 543, 552, 564, 676, 759]}, "dispersion_cm-1": {"(ζ, 0, 0)": {"ζ = 0": [0, 0, 0, 62, 116, 145, 182, 187, 207, 209, 221, 233, 247, 277, 294, 302, 310, 364, 383, 418, 428, 434, 445, 473, 542, 552, 560, 569, 582, 774], "ζ = 1/4*": [77, 97, 111, 137, 145, 169, 193, 201, 201, 225, 246, 259, 281, 292, 318, 326, 348, 356, 374, 382, 414, 440, 454, 476, 541, 557, 572, 584, 613, 790], "ζ = 1/2": [100, 104, 131, 153, 159, 168, 218, 223, 243, 248, 274, 284, 285, 291, 324, 331, 352, 353, 388, 396, 401, 411, 476, 478, 554, 558, 567, 578, 746, 748]}, "(0, ζ, 0)": {"ζ = 0": [0, 0, 0, 62, 116, 145, 182, 187, 207, 209, 221, 233, 247, 277, 294, 302, 310, 364, 383, 418, 428, 434, 445, 473, 542, 552, 560, 569, 582, 774], "ζ = 1/4*": [73, 92, 114, 135, 148, 156, 174, 181, 197, 210, 227, 260, 285, 291, 317, 320, 358, 372, 383, 390, 412, 434, 456, 493, 537, 547, 566, 569, 633, 786], "ζ = 1/2": [86, 118, 133, 148, 156, 167, 183, 190, 223, 229, 266, 267, 285, 301, 326, 335, 353, 356, 376, 400, 420, 429, 494, 498, 534, 555, 567, 570, 743, 745]}, "(0, 0, ζ)": {"ζ = 0": [0, 0, 0, 62, 116, 145, 182, 187, 207, 209, 221, 233, 247, 277, 294, 302, 310, 364, 383, 418, 428, 434, 445, 473, 542, 552, 560, 569, 582, 774], "ζ = 1/4*": [85, 92, 141, 143, 147, 159, 167, 186, 201, 208, 211, 231, 251, 292, 300, 307, 313, 360, 379, 384, 455, 457, 469, 482, 526, 542, 558, 565, 626, 773], "ζ = 1/2": [116, 123, 136, 152, 156, 161, 178, 194, 196, 215, 239, 248, 271, 285, 292, 307, 326, 344, 352, 363, 455, 483, 489, 499, 540, 543, 552, 564, 676, 759]}}, "density_of_states": {"bin_width_cm-1": 40, "percent_of_modes": [0, 1, 4, 11, 9, 9, 7, 9, 9, 7, 5, 4, 5, 7, 6, 0, 1, 1, 2, 2], "percent_imaginary": 0.2}, "mean_frequency_cm-1": null, "zero_point_energy_meV_per_atom": null, "vibrational_entropy_J_per_K_mol_atoms": null, "isochoric_heat_capacity_J_per_K_mol_atoms": null}, "structure": {"cell": {"a": 5.226, "b": 5.306, "c": 5.38, "alpha": 119.33, "beta": 119.14, "gamma": 90.13}, "sites": [["Ca", "2i", 0.2472, 0.7602, 0.5033], ["V", "1a", 0, 0, 0], ["V", "1e", 0.5, 0.5, 0], ["O", "2i", 0.2311, 0.2106, 0.4999], ["O", "2i", 0.2317, 0.3303, 0.048], ["O", "2i", 0.2857, 0.7992, 0.9842]], "relaxed_in": "r²SCAN+U (U = 1 eV on V)", "starting_structure": "a calculated one from the Alexandria database"}, "ground_state": {"method": "r²SCAN+U", "program": "our DFT code", "energy_above_hull_meV_per_atom": 11, "magnetic_order": "antiferromagnetic"}, "notes_on_the_results": {"notes": ["With so small a gap the electrons are smeared by 0.15 eV, as a metal's are, which can put some of them across it.", "The band gap in r²SCAN+U is too small for Born charges, so the LO–TO splitting is left out near Γ, and the top of each band of modes may be too low. So may the highest frequency, and any gap between the bands may be too wide or not be real.", "There are imaginary modes at 1 of the 8 wavevectors that were calculated. The lowest calculated mode is 75i cm⁻¹ at q = (1/2, 1/2, 1/2). It has 66% of its kinetic energy on O and 34% on Ca. O moves furthest. So the crystal would distort at 0 K, unless zero-point motion prevents it. Heat can make such a structure stable, which harmonic phonons can't show.", "The sums over the modes don't count as values, since they need every mode to be real. With every imaginary mode, which is 0.2% of all, taken as a real one of the same size, the sums over the zone give a mean frequency of 345 cm⁻¹, a zero-point energy of 64.1 meV per atom, and at 298 K an entropy of 19.0 and a heat capacity of 19.5 J/(K·mol of atoms).", "The forces are those of its calculated antiferromagnetic order at 0 K.", "The remaining notes are on the crystal's structure and ground state.", "The crystal lies 11 meV per atom above another structure of this formula, one from the Materials Project in space group P2_1/c."]}, "run_times": {"this_property": ["Our DFT code, r²SCAN+U single point, 151 runs (spin-polarised): from 44 s (20 atoms, 320 k-points) to 6.3 min (40 atoms, 160 k-points) on 16 vCPUs, summing to 7.0 h.", "phonopy, phonon spectrum and thermal properties from given force constants (10 atoms): 2 s on 4 vCPUs (Intel Xeon).", "phonopy, phonon density of states from given force constants (10 atoms): 2 s on 4 vCPUs (Intel Xeon).", "phonopy, phonon dispersion from given force constants (10 atoms): 1 s on 4 vCPUs (Intel Xeon).", "Together these used 112 vCPU-hours."]}}